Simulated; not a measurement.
{"formula": "LiAlS2", "space_group": "Pna2_1", "property": "refractive index and optical absorption", "method": {"name": "r²SCAN by independent particles, moved to HSE06's gap, without excitons, local fields, phonons or spin–orbit coupling", "program": "dft", "known_error": "In our tests on 54 crystals with direct gaps over 1.2 eV, it missed the refractive index measured below the gap by 3% on average, while Abbe numbers were about a quarter too high, and absorption near the edge was often only half the measured."}, "notes": ["Coordinates of k are in the reciprocal axes of the conventional cell.", "The remaining notes are on the crystal's structure and ground state.", "The gap in r²SCAN is typically 20 to 30% too narrow, by our tests."], "values": {"refractive_index_at_long_wavelengths": 2.03, "electronic_permittivity": 4.12, "refractive_index_at_589_nm": 2.09, "refractive_index_at_589_nm_by_polarisation": {"along a": 2.09, "along b": 2.08, "along c": 2.1}, "birefringence_at_long_wavelengths": 0.015, "birefringence_at_589_nm": 0.018, "abbe_number": 27, "onset_of_direct_absorption_at_1_per_μm_eV": 5.4, "onset_above_band_gap_eV": 0.08, "onset_of_direct_absorption_at_10_per_μm_eV": 5.58, "direct_absorption_at_589_nm_per_μm": 0, "efficiency_of_an_ideal_solar_cell_0.5_μm_thick_by_direct_absorption_percent": 0.0}, "structure": {"cell": {"a": 6.509, "b": 7.871, "c": 6.21}, "sites": [["Li", "4a", 0.0846, 0.1225, 0], ["Al", "4a", 0.0737, 0.626, 0.0046], ["S", "4a", 0.0639, 0.6134, 0.3687], ["S", "4a", 0.0957, 0.1392, 0.3933]], "relaxed_in": "r²SCAN", "starting_structure": "a calculated one from the Materials Project"}, "ground_state": {"method": "r²SCAN", "program": "dft", "energy_above_hull_meV_per_atom": 0, "magnetic_order": "none"}, "notes_on_the_results": {"notes": ["Every transition is moved up by 0.49 eV, which makes the least direct gap 5.37 eV, as in HSE06. The band gap in HSE06 is 5.32 eV, and without phonons nothing is absorbed between the two.", "The transition across r²SCAN's least direct gap, at a point near k = (0, 0, 0.32), is weak: its Kane energy 2|p|²/m is 0.18 eV, as a mean over polarisations (0.00 along a, 0.05 along b and 0.50 along c). That is summed over the 2 transitions within about 0.03 eV of the lowest. The first transition at that point whose mean Kane energy is 1 eV or more lies 0.57 eV higher.", "Some polarisation reaches 1 per μm at 5.38 eV, and at 5.51 eV all of them do, a spread of 0.12 eV. By axis, it is first reached at 5.41 eV along a, 5.51 eV along b and 5.38 eV along c.", "Up to 12 eV, the mean ε₂, smoothed by 0.1 eV, has a peak of 8.8 at 7.2 eV.", "The onsets share the error of HSE06's gap. In our tests on crystals other than halides to which it gave 4 to 6 eV, HSE06 missed 14 measured band gaps by 0.4 eV on average, nearly always too narrow, and 28 edges of absorption by as much, either way."]}, "run_times": {"this_property": ["HSE06 single point with band energies (16 atoms, 3×3×3 k-mesh, bands at 11 k-points): 23 s on 16 vCPUs (AMD EPYC).", "r²SCAN single point with independent-particle optics (16 atoms, 72 k-points, 36-point k-mesh for the optics, 98 bands, k·p interpolation between the k-points): 79 s on 4 vCPUs (Intel Xeon).", "r²SCAN single point with independent-particle optics (16 atoms, 72 k-points, 1 k-point for the optics, 37 empty bands): 33 s on 4 vCPUs (Intel Xeon).", "Together these used 14 vCPU-minutes."]}}